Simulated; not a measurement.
{"formula": "Sr3GeO5", "space_group": "P-43m", "property": "refractive index and optical absorption", "method": {"name": "r²SCAN by independent particles, moved to HSE06's gap, without excitons, local fields, phonons or spin–orbit coupling", "program": "dft", "known_error": "In our tests on 54 crystals with direct gaps over 1.2 eV, it missed the refractive index measured below the gap by 3% on average, while Abbe numbers were about a quarter too high, and absorption near the edge was often only half the measured."}, "notes": ["The onsets share the error of HSE06's gap. In our tests on 31 oxides and halides of Zn, Cd, Ga, In, Ge, Sn or Sb, HSE06's gap was nearly always narrower than the measured one, by 0.55 eV on average.", "The remaining notes are on the crystal's structure and ground state.", "The gap in r²SCAN is typically 20 to 30% too narrow, by our tests."], "caution": "The crystal's structure or ground state is in some doubt; see the notes after the results.", "structure": {"cell": {"a": 5.303}, "sites": [["Sr", "3c", 0, 0.5, 0.5], ["Ge", "1a", 0, 0, 0], ["O", "1b", 0.5, 0.5, 0.5], ["O", "4e", 0.1909, 0.1909, 0.1909]], "relaxed_in": "r²SCAN", "starting_structure": "a calculated one from the Open Quantum Materials Database"}, "values": {"refractive_index_at_long_wavelengths": 1.76, "electronic_permittivity": 3.11, "refractive_index_at_589_nm": 1.79, "abbe_number": 38, "onset_of_direct_absorption_at_1_per_μm_eV": 3.91, "onset_above_band_gap_eV": 0.07, "onset_of_direct_absorption_at_10_per_μm_eV": 5.92, "direct_absorption_at_589_nm_per_μm": 0, "efficiency_of_an_ideal_solar_cell_0.5_μm_thick_by_direct_absorption_percent": 0.1}, "ground_state": {"method": "r²SCAN", "program": "dft", "energy_above_hull_meV_per_atom": 74, "magnetic_order": "none"}, "notes_on_the_results": {"notes": ["Every transition is moved up by 0.96 eV, which makes the least direct gap 3.84 eV, as in HSE06. That is also its band gap.", "The transition across r²SCAN's least direct gap, at Γ, is allowed: its Kane energy 2|p|²/m is 1.21 eV, as a mean over polarisations. That is summed over the 3 transitions within about 0.03 eV of the lowest.", "Up to 11 eV, the mean ε₂, smoothed, has peaks of 2.0 at 6.6 eV, 3.8 at 8.1 eV, 4.4 at 9.0 eV and 4.0 at 10.5 eV.", "The remaining notes are on the crystal's structure and ground state.", "Another structure of this formula, one from the Materials Project in space group P4/ncc, lies 68 meV per atom below the crystal."]}, "run_times": {"this_property": ["HSE06 single point with band energies (9 atoms, 54 k-points, bands at 2 k-points): 11 s on 16 vCPUs (AMD EPYC).", "r²SCAN single point with independent-particle optics, 2 runs (9 atoms, 108 k-points): 7 s (1 k-point for the optics, 31 empty bands) and 44 s (46 empty bands) on 4 vCPUs (AMD EPYC).", "Together these used 6.3 vCPU-minutes."]}}